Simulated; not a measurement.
{"formula": "SmAsO4", "space_group": "I4_1/a", "property": "large polarons", "method": {"name": "r²SCAN, by Fröhlich's model and Feynman's solution of it, from the band masses, the Born charges and the vibrations at Γ", "program": "our DFT code", "known_error": "In our tests on six simple semiconductors and halides, the electrons' coupling lay within 20% of the value that follows from measurements in five (listed by Devreese, arXiv:cond-mat/0004497) and was half of it in CuCl (whose measured phonon we took from memory), and holes, edges of d or f bands and compounds of Pb, Bi or Po weren't tested; none of those tests used our PAW files with 4f in the core."}, "notes": ["Spin–orbit coupling is left out. Where an edge is made of the levels of As, other than s levels, it can change that carrier's mass severalfold, and the other values change with the mass.", "With 4f held in the core, the band edges are those of the other electrons, and the real crystal may have a 4f level between them.", "Masses are in electron masses, at the polar phonons' energy from each band edge, and α is the Fröhlich coupling. The model leaves out short-range forces, which can trap a carrier whatever its α.", "Here k is in the reciprocal vectors of the cell that is given.", "The remaining notes are on the crystal's structure and ground state.", "Sm is calculated as trivalent, with its 4f electrons held in the core, so their moment and levels are left out. Its PAW file is pslibrary's, regenerated with an added f projector that was set by agreement with VASP.", "Sm's empty 4f level may really lie below the conduction band, and narrow the gap.", "The gap in r²SCAN is usually too narrow, unless a real 4f level lies inside it."], "caution": "Some of these results are doubtful; see the notes after them.", "values": {"electron_frohlich_coupling": 2.03, "electron_polaron_binding_meV": 124, "electron_polaron_mass_m_e": 0.7, "hole_frohlich_coupling": 5.84, "hole_polaron_binding_meV": null, "hole_polaron_mass_m_e": null, "mean_longitudinal_polar_phonon_meV": 59}, "structure": {"origin_choice": 2, "cell": {"a": 5.071, "c": 11.456}, "sites": [["Sm", "4a", 0, 0.25, 0.125], ["As", "4b", 0, 0.25, 0.625], ["O", "16f", 0.1395, 0.0023, 0.703]], "relaxed_in": "r²SCAN", "starting_structure": "a calculated one from the Materials Project"}, "ground_state": {"method": "r²SCAN", "program": "our DFT code", "energy_above_hull_meV_per_atom": 0, "magnetic_order_without_4f_moments": "none"}, "notes_on_the_results": {"notes": ["ε∞ is 3.71 and ε₀ is 12.1, and 1/ε∞ − 1/ε₀, as a mean over directions, is 0.187. The longitudinal polar modes that screen most lie between 26 and 110 meV. One mean stands for them only roughly.", "Electrons, at Γ: the conductivity mass is 0.48, and α uses ⟨√m⟩² = 0.48. Summed over the polar modes, α is 2.03, and with a mean phonon of 59 meV the length √(ħ/2mω) is 11.6 Å. The polaron is bound by 124 meV, and its mass is 0.70. Another valley at a point near k = (0.13, 0.52, 0), 0.12 eV further from the gap, is left out.", "Holes, at Γ: the conductivity mass is 3.7, and α uses ⟨√m⟩² = 4.0, over 2 bands. Summed over the polar modes, α is 5.84, and with a mean phonon of 59 meV the length √(ħ/2mω) is 4.0 Å. The polaron is bound by 386 meV, and its mass is 51. With the band's anisotropy, the coupling is taken to add to the polaron's mass as α = 6.94 would in a round band. The bands' mixing, which is left out, would make the polaron heavier. By direction and band, the masses run from about 0.93 to 12 or more, so one mass stands for them only roughly. The polaron's binding and mass count as no value, since so strongly coupled a carrier may well trap itself and hop, which a large polaron's model doesn't describe."]}, "run_times": {"this_property": ["Our DFT code, r²SCAN DFPT Γ-point phonons, permittivity and Born charges with their ground state (12 atoms, 75 k-points, 144-point k-mesh for the field's response in a reduced basis, 384-point k-mesh for the sum of the electric susceptibility): 4.4 min on 16 vCPUs (Intel Xeon).", "Our DFT code, r²SCAN single point with band energies, 4 runs (12 atoms, 75 k-points): from 13 s (bands at 10 k-points) to 17 s (bands at 49 k-points) on 4 vCPUs (Intel Xeon), summing to 58 s.", "Together these used 74 vCPU-minutes."]}}